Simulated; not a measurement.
{"subject": "A step of wet etching: the Si–Ge bond of SiH(GeH₃)F–GeH₃, attacked in water by HF, with 3 further water molecules", "context": "The cluster is a free molecule that stands for one site of SiGe, with no lattice to hold it. The etchant is met in dilute HF. Clusters and etchants are crossed systematically, so this needn't be a workable etch, and one step's rate isn't a film's etch rate.", "cluster_smiles": "F[SiH:1]([GeH3])[GeH3:2]", "etchant_smiles": "[FH:3]", "numbered_atoms": "1 is the centre, 2 leaves it, and 3 or an atom like it attacks. Protons on N, O, S and halogens are free to move, so the names are of the starting forms.", "total_charge": 0, "method": {"search": "A learned potential (OrbMol-v2), with a correction for the solvent that we fitted to DFT, searched at random for the complexes, intermediates and saddles, with protons passing directly or by way of the other molecules. It kept only paths on which the named etchant breaks the named bond, though a water may bind the centre too, and which leave the cluster's other bonds whole. So an attack by another of the molecules, on another bond or on a capping group may be faster. Most of that search ran on a quicker network that we taught to copy the potential, which then refined the lowest. All structures are closed shells, so no path by way of radicals, or of the solid's own electrons and holes, was searched.", "structures_and_vibrations": "B3LYP-D4 in PySCF, in a C-PCM continuum of water with SMD's radii (but at least 2 Å for metals), then converged the lowest candidates, followed each saddle downhill to both its ends by relaxations in short steps, and gave the vibrations, by differences of its forces. Its basis is def2-SVP on H to F, and def2-TZVP on heavier atoms without the main groups' f functions, with diffuse functions on N, chalcogens and halogens. Every structure, vibration and energy here is from DFT or beyond. ", "energies": "Final energies are single points by PySCF, in the def2-TZVPD basis with density fitting, in SMD's continuum of water at 25 °C, with SMD18's radii for Br and I and at least 2 Å for each metal. Elements past Kr have def2's scalar-relativistic core potentials, and there is no other relativity, no spin–orbit coupling and no counterpoise correction. The second continuum is C-PCM, with 1.2 times the van der Waals radii (1.32 Å for H, and at least 2.4 Å for metals) and no surface tensions. The values in a vacuum are on the same structures. There most ions with two or more negative charges don't bind their last electrons, which only the basis holds in. CCSD(T) is a composite estimate of its basis limit in a vacuum, with ωB97M-V's solvation energy added: Hartree–Fock in quadruple zeta, MP2's correlation extrapolated from triple and quadruple zeta (both by PySCF), and Psi4's DLPNO-CCSD(T) less its local MP2 in triple zeta, with its normal cut-offs, but for a tight one on pairs and looser ones on triples. The bases are jun-cc-pV(n+d)Z for H, B to F and Al to Cl, cc-pwCVnZ for the d block, and aug-cc-pwCVnZ less its highest diffuse shell for the heavier p block, with core potentials from Cu on. The d block's outer cores and the heavier p block's d shells are correlated, and other cores are frozen. On 14 small reactions of ours, the local approximation was 0.014 eV (0.6% of their mean size) from canonical CCSD(T) on average, and at most 0.04 eV (3%), and bound every complex a little too weakly.", "charges_and_bond_orders": "Charges, Wiberg's bond orders (both in intrinsic atomic orbitals) and frontier levels are ωB97M-V's in SMD. Atoms are numbered by their lines in that point's own structure, and angles are in degrees.", "free_energies": "A free energy adds to each method's energy the zero-point and thermal terms of a rigid rotor and harmonic oscillator, with Grimme's free-rotor entropy for soft modes, at 1 mol/L. Each state is the lowest arrangement that was found for it, with no symmetry number or entropy of conformers, so values are for one bond. Changes of conformer and of hydrogen bonds, the moves of protons away from an intermediate's centre or within the reactants' and products' complexes, and a metal's uptake of water are all taken to be fast.", "barriers_and_rates": "The barrier is the largest rise in free energy along the path, from the separate reactants, their complex, or any intermediate that is reached before that rise's top. B3LYP-D4, with estimated thermal terms, judges which minima off the path are so reached. But where such a minimum seemed deep enough to raise the barrier, and its way in lay within about 30 kJ/mol of that top, ωB97M-V at 25 °C settles it for all methods. Every method's barrier is along the path that is lowest by ωB97M-V, which needn't be its own lowest. Rates are Eyring's, with no tunnelling or recrossing. The continuum is that of pure water at 25 °C at every temperature, which is a rough stand-in for a hot or concentrated bath, and its own entropy is counted in the energy. Bringing molecules together costs a gas's entropy here, so a barrier from the separate reactants probably grows too fast with temperature, by roughly 15 kJ/mol in 100 K, and these rates give no reliable activation energy."}, "known_errors": "These calculations missed their check against measurements, in every method. On 31 measured rates of molecules in water, ωB97M-V's barriers are 13 kJ/mol (17%) off on average, which is over a hundredfold in rate. It orders 49 of 53 clearly different pairs of molecules' rates rightly, but its differences are about as far off as the measured ones are large. Against 19 etch rates of Si, Ge and their compounds, each taken as one site's barrier, it's 27 kJ/mol (30%) off, and orders only 16 of 21 clear pairs rightly, so it doesn't predict selectivities. Its 22 activation energies are 30 kJ/mol (51%) too low on average. No molecule tested an oxidation, fluoride's attack on Si, or any bond of Si or Ge but Si–O, and nothing tested HfO₂, ZrO₂, a low-k film or any III–V compound but AlN. For bonds of Ge, ωB97M-V rightly makes SiGe slower than Si in TMAH, but with a barrier 40 kJ/mol (46%) too high. That of Ge in H₂O₂ is 57 (83%) too high, which wrongly makes it slower than Si there, though it really etches far faster. In our own tests, three new searches in place of the one, with an earlier and less thorough way of following them up, moved 102 barriers by 4 kJ/mol (6%) on average, 13 of them by over 10, and by at most 26. Converging and vibrating the structures again in a triple-zeta basis on every atom moved 21 smaller cases' barriers by 1.2 kJ/mol (1.4%) on average, and by at most 4. The forces leave out the grid's response. Adding it, on a finer grid, moved 34 structures' free energies by 0.3 kJ/mol on average (0.4% of a typical barrier), and by at most 3.", "separate_reactants": {"about": "The zero of every level is the cluster alone at 1 mol/L, and the etchant together with its waters at 1 mol/L, each in the continuum.", "cluster": {"centre": "Si2", "centre's_charge": 0.81, "centre's_neighbours": [{"atoms": "Si2–Ge4", "group": "GeH₃, which leaves", "length_ang": 2.393, "bond_order": 0.97, "charge": 0.21}, {"atoms": "Si2–F1", "group": "F", "length_ang": 1.648, "bond_order": 0.59, "charge": -0.6, "hydrogen_bonds_accepted": 0, "angle_from_the_leaving_atom": 108}, {"atoms": "Si2–Ge3", "group": "GeH₃", "length_ang": 2.392, "bond_order": 0.97, "charge": 0.21, "angle_from_the_leaving_atom": 114}, {"atoms": "Si2–H5", "group": "H", "length_ang": 1.486, "bond_order": 0.92, "charge": -0.15, "angle_from_the_leaving_atom": 111}], "highest_filled_eV": -9.451, "lowest_empty_eV": 0.925}, "etchant_with_its_waters": {"molecules": "HF + 3 H₂O", "highest_filled_eV": -11.694}}, "mechanism": "associative: the centre takes a new group, and the bond breaks afterwards", "lowest_path_found": [{"point": "the reactants' complex", "molecules": "Ge₂SiH₇F + HF + 3 H₂O", "free_energy_at_25_C_kJ_per_mol": {"ωB97M-V": 27.5, "PBE0-D3(BJ)": 30.1, "r²SCAN-D4": 29.3, "LC-ωPBE-D3(BJ)": 28.7, "ωB97M-V in C-PCM": 31.5}, "energy_without_thermal_terms_by_ωB97M-V_kJ_per_mol": -27.9, "centre": "Si2", "centre's_charge": 0.8, "centre's_neighbours": [{"atoms": "Si2–Ge4", "group": "GeH₃, which leaves", "length_ang": 2.393, "bond_order": 0.97, "charge": 0.21}, {"atoms": "Si2–F1", "group": "F", "length_ang": 1.667, "bond_order": 0.56, "charge": -0.62, "hydrogen_bonds_accepted": 0, "angle_from_the_leaving_atom": 104}, {"atoms": "Si2–Ge3", "group": "GeH₃", "length_ang": 2.393, "bond_order": 0.97, "charge": 0.21, "angle_from_the_leaving_atom": 116}, {"atoms": "Si2–H9", "group": "H", "length_ang": 1.481, "bond_order": 0.92, "charge": -0.15, "angle_from_the_leaving_atom": 115}]}, {"point": "saddle 1", "what": "Between the two ends of its descents, Si2–F5 forms and H16 moves from F5 to O6.", "unstable_mode_per_cm": "155i", "that_mode_mostly_changes": ["Si2–F5", "F5–H16", "O6–H16"], "free_energy_at_25_C_kJ_per_mol": {"ωB97M-V": 28.0, "PBE0-D3(BJ)": 31.2, "r²SCAN-D4": 28.2, "LC-ωPBE-D3(BJ)": 27.7, "ωB97M-V in C-PCM": 39.1}, "energy_without_thermal_terms_by_ωB97M-V_kJ_per_mol": -19.4, "note": "By ωB97M-V, with the thermal terms, it lies under a neighbouring minimum, and so is no barrier from that side.", "centre": "Si2", "centre's_charge": 0.82, "centre's_neighbours": [{"atoms": "Si2–Ge4", "group": "GeH₃, which leaves", "length_ang": 2.392, "bond_order": 0.97, "charge": 0.2}, {"atoms": "Si2–F1", "group": "F", "length_ang": 1.689, "bond_order": 0.52, "charge": -0.64, "hydrogen_bonds_accepted": 0, "angle_from_the_leaving_atom": 98}, {"atoms": "Si2–Ge3", "group": "GeH₃", "length_ang": 2.392, "bond_order": 0.96, "charge": 0.2, "angle_from_the_leaving_atom": 119}, {"atoms": "Si2–F5", "group": "F", "length_ang": 2.351, "bond_order": 0.15, "charge": -0.62, "hydrogen_bonds_accepted": 1, "angle_from_the_leaving_atom": 84}, {"atoms": "Si2–H9", "group": "H", "length_ang": 1.479, "bond_order": 0.92, "charge": -0.15, "angle_from_the_leaving_atom": 117}], "other_changing_bonds": [{"atoms": "F5–H16", "length_ang": 1.182, "bond_order": 0.37}, {"atoms": "O6–H16", "length_ang": 1.166, "bond_order": 0.46}]}, {"point": "intermediate 1", "what": "an adduct", "molecules": "Ge₂SiH₇F₂⁻ + H₃O⁺ + 2 H₂O", "free_energy_at_25_C_kJ_per_mol": {"ωB97M-V": 29.0, "PBE0-D3(BJ)": 33.3, "r²SCAN-D4": 30.6, "LC-ωPBE-D3(BJ)": 30.3, "ωB97M-V in C-PCM": 46.5}, "energy_without_thermal_terms_by_ωB97M-V_kJ_per_mol": -29.6, "centre": "Si2", "centre's_charge": 0.88, "centre's_neighbours": [{"atoms": "Si2–Ge4", "group": "GeH₃, which leaves", "length_ang": 2.399, "bond_order": 0.94, "charge": 0.17}, {"atoms": "Si2–F1", "group": "F", "length_ang": 1.756, "bond_order": 0.43, "charge": -0.68, "hydrogen_bonds_accepted": 0, "angle_from_the_leaving_atom": 91}, {"atoms": "Si2–Ge3", "group": "GeH₃", "length_ang": 2.401, "bond_order": 0.94, "charge": 0.18, "angle_from_the_leaving_atom": 120}, {"atoms": "Si2–F5", "group": "F", "length_ang": 1.894, "bond_order": 0.33, "charge": -0.63, "hydrogen_bonds_accepted": 1, "angle_from_the_leaving_atom": 90}, {"atoms": "Si2–H9", "group": "H", "length_ang": 1.484, "bond_order": 0.91, "charge": -0.17, "angle_from_the_leaving_atom": 120}]}, {"point": "saddle 2", "what": "Between the two ends of its descents, Si2–Ge4 breaks.", "unstable_mode_per_cm": "87i", "that_mode_mostly_changes": ["Si2–Ge4"], "free_energy_at_25_C_kJ_per_mol": {"ωB97M-V": 72.8, "PBE0-D3(BJ)": 75.9, "r²SCAN-D4": 68.3, "LC-ωPBE-D3(BJ)": 89.4, "ωB97M-V in C-PCM": 89.0}, "energy_without_thermal_terms_by_ωB97M-V_kJ_per_mol": 20.2, "centre": "Si2", "centre's_charge": 1.22, "centre's_neighbours": [{"atoms": "Si2–Ge4", "group": "GeH₃, which leaves", "length_ang": 2.944, "bond_order": 0.37, "charge": -0.27}, {"atoms": "Si2–F1", "group": "F", "length_ang": 1.672, "bond_order": 0.53, "charge": -0.63, "hydrogen_bonds_accepted": 0, "angle_from_the_leaving_atom": 169}, {"atoms": "Si2–Ge3", "group": "GeH₃", "length_ang": 2.385, "bond_order": 0.94, "charge": 0.18, "angle_from_the_leaving_atom": 88}, {"atoms": "Si2–F5", "group": "F", "length_ang": 1.647, "bond_order": 0.58, "charge": -0.58, "hydrogen_bonds_accepted": 1, "angle_from_the_leaving_atom": 89}, {"atoms": "Si2–H9", "group": "H", "length_ang": 1.476, "bond_order": 0.87, "charge": -0.17, "angle_from_the_leaving_atom": 71}]}, {"point": "intermediate 2", "what": "an intermediate with the bond broken and a new group on the centre", "molecules": "GeSiH₄F₂ + GeH₃⁻ + H₃O⁺ + 2 H₂O", "free_energy_at_25_C_kJ_per_mol": {"ωB97M-V": 56.6, "PBE0-D3(BJ)": 64.5, "r²SCAN-D4": 56.4, "LC-ωPBE-D3(BJ)": 75.7, "ωB97M-V in C-PCM": 67.1}, "energy_without_thermal_terms_by_ωB97M-V_kJ_per_mol": 14.0, "centre": "Si2", "centre's_charge": 1.34, "centre's_neighbours": [{"atoms": "Si2–Ge4", "group": "GeH₃, which leaves", "length_ang": 4.01, "bond_order": 0, "charge": -0.29}, {"atoms": "Si2–F1", "group": "F", "length_ang": 1.63, "bond_order": 0.61, "charge": -0.57, "hydrogen_bonds_accepted": 1, "angle_from_the_leaving_atom": 69}, {"atoms": "Si2–Ge3", "group": "GeH₃", "length_ang": 2.388, "bond_order": 0.95, "charge": 0.19, "angle_from_the_leaving_atom": 74}, {"atoms": "Si2–F5", "group": "F", "length_ang": 1.628, "bond_order": 0.62, "charge": -0.59, "hydrogen_bonds_accepted": 0, "angle_from_the_leaving_atom": 171}, {"atoms": "Si2–H9", "group": "H", "length_ang": 1.473, "bond_order": 0.89, "charge": -0.17, "angle_from_the_leaving_atom": 81}]}, {"point": "saddle 3", "what": "Between the two ends of its descents, H16 moves from O6 to Ge4.", "unstable_mode_per_cm": "500i", "that_mode_mostly_changes": ["Ge4–H16", "O6–H16"], "free_energy_at_25_C_kJ_per_mol": {"ωB97M-V": 49.8, "PBE0-D3(BJ)": 56.9, "r²SCAN-D4": 47.4, "LC-ωPBE-D3(BJ)": 66.9, "ωB97M-V in C-PCM": 58.1}, "energy_without_thermal_terms_by_ωB97M-V_kJ_per_mol": 15.6, "note": "By ωB97M-V, with the thermal terms, it lies under a neighbouring minimum, and so is no barrier from that side.", "centre": "Si2", "centre's_charge": 1.34, "centre's_neighbours": [{"atoms": "Si2–Ge4", "group": "GeH₃, which leaves", "length_ang": 4.034, "bond_order": 0, "charge": -0.21}, {"atoms": "Si2–F1", "group": "F", "length_ang": 1.627, "bond_order": 0.62, "charge": -0.59, "hydrogen_bonds_accepted": 0, "angle_from_the_leaving_atom": 171}, {"atoms": "Si2–Ge3", "group": "GeH₃", "length_ang": 2.389, "bond_order": 0.95, "charge": 0.19, "angle_from_the_leaving_atom": 74}, {"atoms": "Si2–F5", "group": "F", "length_ang": 1.63, "bond_order": 0.61, "charge": -0.57, "hydrogen_bonds_accepted": 1, "angle_from_the_leaving_atom": 69}, {"atoms": "Si2–H9", "group": "H", "length_ang": 1.473, "bond_order": 0.89, "charge": -0.17, "angle_from_the_leaving_atom": 81}], "other_changing_bonds": [{"atoms": "Ge4–H16", "length_ang": 1.969, "bond_order": 0.42}, {"atoms": "O6–H16", "length_ang": 1.145, "bond_order": 0.49}], "other_imaginary_modes_counted_as_real_per_cm": ["14i"]}, {"point": "the products' complex", "molecules": "GeSiH₆OF₂ + GeH₄ + 2 H₂O", "free_energy_at_25_C_kJ_per_mol": {"ωB97M-V": -69.9, "PBE0-D3(BJ)": -44.3, "r²SCAN-D4": -58.2, "LC-ωPBE-D3(BJ)": -58.4, "ωB97M-V in C-PCM": -65.3}, "energy_without_thermal_terms_by_ωB97M-V_kJ_per_mol": -116.9, "centre": "Si2", "centre's_charge": 1.32, "centre's_neighbours": [{"atoms": "Si2–Ge4", "group": "GeH₄, which leaves", "length_ang": 4.285, "bond_order": 0, "charge": 0.39}, {"atoms": "Si2–F1", "group": "F", "length_ang": 1.673, "bond_order": 0.54, "charge": -0.63, "hydrogen_bonds_accepted": 0}, {"atoms": "Si2–Ge3", "group": "GeH₃", "length_ang": 2.386, "bond_order": 0.94, "charge": 0.17}, {"atoms": "Si2–F5", "group": "F", "length_ang": 1.647, "bond_order": 0.58, "charge": -0.58, "hydrogen_bonds_accepted": 1}, {"atoms": "Si2–O6", "group": "OH₂", "length_ang": 2.162, "bond_order": 0.28, "charge": -0.73, "hydrogen_bonds_accepted": 0}, {"atoms": "Si2–H9", "group": "H", "length_ang": 1.472, "bond_order": 0.88, "charge": -0.18}]}], "barrier": {"at_25_C_kJ_per_mol": {"ωB97M-V": 72.8, "PBE0-D3(BJ)": 75.9, "r²SCAN-D4": 68.3, "LC-ωPBE-D3(BJ)": 89.4, "ωB97M-V in C-PCM": 89.0}, "range_over_the_methods_kJ_per_mol": 21.1, "that_range_as_percent_of_ωB97M-V's_barrier": 29, "by_ωB97M-V_it_runs": "from the separate reactants to saddle 2", "its_parts_by_ωB97M-V_kJ_per_mol": {"energy_in_a_vacuum": 79.1, "the_continuum": -58.9, "zero_point_energy": 3.4, "thermal_enthalpy": 1.8, "minus_T_times_entropy": 47.5}, "the_same_rise_by_the_structures'_B3LYP-D4_kJ_per_mol": 93.4}, "rates": [{"celsius": 25, "barrier_by_ωB97M-V_kJ_per_mol": 72.8, "log10_of_the_rate_per_second_with_1_mol_per_L_of_etchant": {"ωB97M-V": 0.0, "PBE0-D3(BJ)": -0.5, "r²SCAN-D4": 0.8, "LC-ωPBE-D3(BJ)": -2.9, "ωB97M-V in C-PCM": -2.8}, "log10_of_the_dilute_rate_constant_from_the_separate_reactants_by_ωB97M-V_L_per_mol_s": 0.0}, {"celsius": 80, "barrier_by_ωB97M-V_kJ_per_mol": 82.3, "log10_of_the_rate_per_second_with_1_mol_per_L_of_etchant": {"ωB97M-V": 0.7, "PBE0-D3(BJ)": 0.2, "r²SCAN-D4": 1.4, "LC-ωPBE-D3(BJ)": -1.7, "ωB97M-V in C-PCM": -1.7}}], "net_reaction": {"about": "That bond's reaction with the neutral reagent, between separate molecules in the continuum with no explicit water, each at 1 mol/L but for water, which is pure. Against eight measured equilibria, ωB97M-V's net reactions are 28 kJ/mol (109%) too favourable for the four in which HF replaces a borate's OH, and 6 (47%) off on average for the rest. Against the NBS tables (Wagman et al., J. Phys. Chem. Ref. Data 11, Suppl. 2, 1982), ωB97M-V in SMD hydrates a lone HF 14 kJ/mol (43%) too weakly, and a water 4 kJ/mol (16%) too strongly, which by itself makes the side with HF too high.", "smiles": "F + F[SiH]([GeH3])[GeH3] >> F[SiH](F)[GeH3] + [GeH4]", "free_energy_at_25_C_kJ_per_mol": {"ωB97M-V": -124.9, "PBE0-D3(BJ)": -106.2, "r²SCAN-D4": -122.2, "LC-ωPBE-D3(BJ)": -114.4, "CCSD(T)": -120.6, "ωB97M-V in C-PCM": -125.7}, "energy_without_thermal_terms_by_ωB97M-V_kJ_per_mol": -117.1}, "other_saddles_or_held_points": {"about": "These are the structures' own B3LYP-D4 energies, with no thermal terms, above the reactants' complex. None is on the paths above.", "list": [{"between": ["the reactants' complex", "a side reaction's product"], "is_a_saddle": true, "energy_kJ_per_mol": 49.1, "changing_bonds_ang": ["F–Si 2.03", "F–H 1.37", "F–H 1.79", "F–H 1.05", "O–H 1.34", "O–H 1.50", "O–H 1.04", "O–H 1.06"]}, {"between": ["the products' complex", "an intermediate with the bond broken and a new group on the centre"], "is_a_saddle": true, "energy_kJ_per_mol": 85.9, "changing_bonds_ang": ["Ge–H 1.88", "O–H 1.23", "O–H 1.04", "O–H 1.49"]}, {"between": ["intermediate 2", "an intermediate with the bond broken and a new group on the centre"], "is_a_saddle": false, "energy_kJ_per_mol": 88.3, "changing_bonds_ang": ["Si–O 3.37"]}]}, "starts_in_the_search": 27330, "series": ["Si(GeH₃)–GeH₃, with H or F on the centre, in which what changes is the number of F groups on the centre", "SiH(GeH₃)F–GeH₃ with each etchant"], "structures_ang": {"the separate cluster": ["F -0.341 1.748 -1.459", "Si 0.264 0.346 -0.837", "Ge -1.561 -1.177 -0.564", "Ge 1.387 0.869 1.210", "H 1.224 -0.150 -1.858", "H -1.018 -2.527 -0.054", "H -2.564 -0.625 0.467", "H -2.293 -1.404 -1.901", "H 2.007 -0.420 1.783", "H 0.388 1.438 2.236", "H 2.507 1.903 0.978"], "the reactants' complex": ["F -0.928 -1.541 -3.375", "Si -0.871 -0.991 -1.803", "Ge -0.196 -2.898 -0.524", "Ge 0.705 0.808 -1.882", "F 1.204 2.534 2.329", "O -1.034 -0.036 0.716", "O 1.172 -0.260 2.283", "O -0.816 2.626 1.001", "H -2.272 -0.570 -1.574", "H 1.118 -2.606 0.227", "H -1.267 -3.287 0.515", "H 0.044 -4.115 -1.447", "H -0.001 2.180 -1.920", "H 1.647 0.783 -0.664", "H 1.567 0.685 -3.159", "H -0.252 -0.224 1.299", "H 1.353 0.700 2.353", "H -1.008 1.661 0.833", "H 1.905 -0.617 1.757", "H 0.361 2.611 1.756", "H -0.640 3.007 0.125", "H -1.793 -0.451 1.154"], "saddle 1": ["F 2.560 2.148 -1.569", "Si 1.995 0.789 -0.741", "Ge 0.569 1.828 0.874", "Ge 1.014 -0.361 -2.594", "F 1.378 -1.133 0.465", "O -0.880 -1.689 0.787", "O -1.611 -0.575 3.088", "O -2.350 -0.465 -1.057", "H 3.281 0.260 -0.237", "H 0.814 1.295 2.302", "H -0.920 1.596 0.543", "H 0.799 3.358 0.894", "H 0.426 -1.744 -2.259", "H 2.076 -0.551 -3.704", "H -0.115 0.504 -3.201", "H 0.240 -1.410 0.618", "H -1.433 -1.242 0.079", "H -1.168 -1.298 1.664", "H -1.458 -1.136 3.865", "H -1.021 0.187 3.212", "H -2.163 -0.814 -1.943", "H -2.033 0.453 -1.085"], "intermediate 1": ["F -1.638 -1.722 -2.561", "Si -1.318 -1.425 -0.860", "Ge -1.534 0.948 -1.166", "Ge 0.835 -2.465 -1.045", "F -1.010 -1.143 0.987", "O -0.178 2.538 2.530", "O 2.261 0.886 -0.302", "O 0.865 0.305 1.779", "H -2.497 -2.220 -0.436", "H -2.665 1.304 -2.163", "H -0.242 1.556 -1.775", "H -1.811 1.744 0.132", "H 1.663 -2.483 0.261", "H 0.713 -3.936 -1.520", "H 1.704 -1.752 -2.112", "H -0.940 2.709 1.951", "H -0.547 2.511 3.429", "H 0.101 -0.300 1.475", "H 2.721 0.106 -0.656", "H 1.631 1.138 -0.999", "H 1.434 0.516 0.952", "H 0.451 1.184 2.100"], "saddle 2": ["F -2.947 -0.321 2.117", "Si -1.303 -0.259 1.824", "Ge -1.197 -1.686 -0.084", "Ge 1.641 -0.230 1.852", "F -1.283 1.363 1.535", "O 1.290 -0.389 -2.872", "O -1.294 2.446 -1.084", "O 0.995 1.342 -1.028", "H -0.829 -0.606 3.178", "H -2.439 -2.605 -0.170", "H -1.172 -0.815 -1.355", "H 0.067 -2.563 -0.066", "H 1.760 -1.698 2.423", "H 2.081 0.574 3.142", "H 3.016 -0.173 1.060", "H 2.202 -0.719 -2.919", "H 1.014 0.857 -0.154", "H 0.749 -1.166 -2.650", "H -1.608 2.235 -0.185", "H -1.917 2.001 -1.681", "H 1.116 0.635 -1.773", "H 0.057 1.777 -1.110"], "intermediate 2": ["F -1.590 1.871 -0.467", "Si -0.557 1.995 -1.722", "Ge 0.625 -0.049 -2.082", "Ge 1.426 1.255 1.685", "F -1.569 2.178 -2.983", "O -2.601 -0.575 0.675", "O 0.730 -3.161 0.381", "O -0.404 -1.321 1.842", "H 0.143 3.284 -1.591", "H 1.013 -0.094 -3.572", "H -0.334 -1.210 -1.769", "H 1.880 -0.144 -1.207", "H 2.993 1.134 1.451", "H 1.487 2.392 2.796", "H 1.150 2.227 0.455", "H -3.331 -0.448 1.302", "H -2.417 0.311 0.312", "H -1.278 -1.051 1.392", "H 0.681 -2.896 -0.552", "H 1.681 -3.221 0.571", "H 0.042 -2.030 1.265", "H 0.230 -0.449 1.820"], "saddle 3": ["F -3.786 0.899 1.069", "Si -2.529 0.972 0.040", "Ge -1.746 -1.263 -0.271", "Ge 0.954 1.264 -1.975", "F -1.452 1.871 0.872", "O 2.215 0.014 0.583", "O 1.954 -2.607 0.377", "O 0.646 0.808 2.536", "H -2.992 1.787 -1.096", "H -0.855 -1.377 -1.513", "H -0.964 -1.676 0.987", "H -2.986 -2.163 -0.424", "H 0.940 0.435 -3.323", "H -0.596 1.589 -1.919", "H 1.441 2.651 -2.565", "H 1.767 0.479 -0.363", "H 1.629 0.314 1.351", "H 2.111 -0.986 0.496", "H 1.007 -2.822 0.395", "H 2.263 -2.932 -0.485", "H 1.067 1.461 3.118", "H -0.088 1.283 2.108"], "the products' complex": ["F -0.646 -1.566 2.159", "Si -0.855 -1.581 0.499", "Ge 1.437 -1.585 -0.162", "Ge 0.816 1.696 2.697", "F -1.653 -0.142 0.450", "O -1.234 -1.636 -1.628", "O -0.689 2.201 -0.876", "O -0.490 0.497 -3.018", "H -1.761 -2.740 0.437", "H 2.369 -1.474 1.060", "H 1.752 -2.905 -0.896", "H 1.741 -0.423 -1.126", "H 1.443 3.058 3.043", "H 1.219 1.297 1.268", "H -0.715 1.801 2.792", "H -1.063 1.524 -0.283", "H 0.438 0.400 -3.283", "H -0.957 -0.843 -2.182", "H 0.172 2.409 -0.482", "H -0.484 1.185 -2.306", "H -2.164 -1.808 -1.850", "H 1.325 0.634 3.687"]}, "run_times": ["search by a learned potential (OrbMol-v2) plus a model of solvation, 5 runs (11 to 22 atoms): 18 to 1,336 s each on 16 vCPUs (AMD EPYC, Intel Xeon).", "convergence of saddles, with the descents to their ends, by B3LYP-D4 in C-PCM water, in PySCF, 11 runs (22 atoms): 350 to 1,455 s each on 8 vCPUs (AMD EPYC, Intel Xeon).", "relaxation of the lowest candidates by B3LYP-D4 in C-PCM water, in PySCF, 7 runs (22 atoms): 304 to 487 s each on 8 vCPUs (AMD EPYC, Intel Xeon).", "vibrations by B3LYP-D4 in C-PCM water, in PySCF, 7 runs (22 atoms): 399 to 565 s each on 16 vCPUs (AMD EPYC, Intel Xeon).", "def2-TZVPD single points in PySCF, in four functionals in SMD water, and in ωB97M-V also in C-PCM and a vacuum, 14 runs (2 to 22 atoms): 11 to 843 s each on 4 vCPUs (AMD EPYC, Intel Xeon).", "relaxation of the lowest candidates by B3LYP-D4 in C-PCM water, in PySCF, 5 runs (2 to 11 atoms): 12 to 117 s each on 4 vCPUs (AMD EPYC).", "vibrations by B3LYP-D4 in C-PCM water, in PySCF, 5 runs (2 to 11 atoms): 7 to 245 s each on 4 vCPUs (AMD EPYC).", "search by a learned potential (OrbMol-v2) plus a model of solvation, 3 runs (2 to 8 atoms): 11 to 22 s each on 4 vCPUs (AMD EPYC)."]}